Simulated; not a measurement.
{"formula": "C10H13ClN6O3", "space_group": "P-1", "property": "spin–orbit splittings at the band edges", "method": {"name": "r²SCAN with spin–orbit coupling", "program": "dft", "known_error": "In our tests on 11 semiconductors with no atom heavier than tellurium, r²SCAN's split-off energies were typically 5% under the measured ones (in Carrier and Wei, arXiv:cond-mat/0403409), while its gaps are usually too narrow, and its spin splittings have had only one test against measurement (Sakano et al., arXiv:1205.3005)."}, "notes": ["The bands, and so the gap, were made self-consistent with spin–orbit coupling, with no atom moved.", "The crystal has an inversion, which with time reversal keeps every level twofold, so no band's spins are split.", "Coordinates of k are in the reciprocal axes of the conventional cell.", "The remaining notes are on the crystal's structure and ground state.", "In a crystal of molecules, the gap in r²SCAN+rVV10 was typically 35 to 45% narrower than by G₀W₀ in our tests."], "structure": {"cell": {"a": 7.016, "b": 7.917, "c": 12.789, "alpha": 72.18, "beta": 77.14, "gamma": 64.42}, "sites": [["C", "2i", 0.0993, 0.1701, 0.3316], ["C", "2i", 0.1296, 0.7143, 0.6361], ["C", "2i", 0.1891, 0.2391, 0.2134], ["C", "2i", 0.2297, 0.8055, 0.9954], ["C", "2i", 0.2326, 0.5371, 0.1032], ["C", "2i", 0.2458, 0.5222, 0.9951], ["C", "2i", 0.2619, 0.3743, 0.9524], ["C", "2i", 0.3237, 0.8905, 0.2749], ["C", "2i", 0.3733, 0.1132, 0.683], ["C", "2i", 0.3816, 0.0553, 0.1952], ["H", "2i", 0.0764, 0.2684, 0.1566], ["H", "2i", 0.1108, 0.0837, 0.6628], ["H", "2i", 0.146, 0.5664, 0.6452], ["H", "2i", 0.1715, 0.772, 0.5488], ["H", "2i", 0.1669, 0.2789, 0.5712], ["H", "2i", 0.1955, 0.1673, 0.3899], ["H", "2i", 0.2244, 0.9506, 0.9645], ["H", "2i", 0.2351, 0.4427, 0.2694], ["H", "2i", 0.2526, 0.7334, 0.8442], ["H", "2i", 0.3061, 0.7931, 0.2369], ["H", "2i", 0.4084, 0.6649, 0.6697], ["H", "2i", 0.4261, 0.0426, 0.1103], ["H", "2i", 0.4867, 0.3242, 0.5939], ["O", "2i", 0.1262, 0.9783, 0.3357], ["O", "2i", 0.2616, 0.7202, 0.7032], ["O", "2i", 0.4315, 0.9583, 0.765], ["N", "2i", 0.203, 0.1621, 0.6368], ["N", "2i", 0.2239, 0.7131, 0.1011], ["N", "2i", 0.229, 0.407, 0.2004], ["N", "2i", 0.2412, 0.6998, 0.9285], ["N", "2i", 0.2746, 0.2491, 0.9181], ["N", "2i", 0.4976, 0.7945, 0.3427], ["Cl", "2i", 0.3026, 0.4635, 0.4258]], "relaxed_in": "r²SCAN+rVV10", "starting_structure": "a measured one from the Crystallography Open Database"}, "values": {"r²SCAN_gap_without_the_coupling_eV": 3.37, "r²SCAN_gap_with_the_coupling_eV": 3.37, "valence_top_at": "near k = (0.54, 0.17, 0.46)", "conduction_bottom_at": "Γ", "valence_spin_splitting_meV": 0, "valence_spin_splitting_coefficient_α_eV_Å": 0, "conduction_spin_splitting_meV": 0, "conduction_spin_splitting_coefficient_α_eV_Å": 0}, "ground_state": {"method": "r²SCAN+rVV10", "program": "dft", "energy_above_hull_meV_per_atom": 224, "magnetic_order": "none"}, "notes_on_the_results": {"notes": ["Without the coupling, neither edge is a threefold level that lies clear of the other bands, so no split-off energy is given."]}, "run_times": {"this_property": ["r²SCAN single point, 2 runs (66 atoms): 11 s (18 k-points) and 24 s (80 k-points) on 16 vCPUs (Intel Xeon).", "r²SCAN single point with band energies, 2 runs (66 atoms, 18 k-points): 10 s (bands at 22 k-points) and 41 s (bands at 89 k-points) on 16 vCPUs.", "r²SCAN+SOC single point with band energies (66 atoms, 18 k-points, with a search for the band edges over many further k-points): 39 s on 16 vCPUs (Intel Xeon).", "Together these used 33 vCPU-minutes."]}}